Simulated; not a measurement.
{"film": "hydrogenated amorphous silicon carbonitride (SiCN:H) with 39% H", "gas": "CO₂", "method": "Plane-wave PAW DFT in VASP 6.6.1, at Γ, in fixed periodic cells with one neutral molecule or atom of the gas. The learned potential PET-MAD-S 1.6, with D3, proposed the sites and paths, and chose the optimiser's steps. Any structure here was then relaxed on r²SCAN+rVV10's own forces, with a cutoff of 400 eV and VASP's standard PAW datasets for most non-metals. Those settings also gave the vibrations, and leave multiple bonds such as N₂'s about 1% too long. Energies are single points at those structures, with more accurate datasets and a cutoff of 600 eV, in r²SCAN+rVV10, rev-vdW-DF2, PBE0-D3(BJ) and r²SCAN. The last lacks long-range dispersion, and any of them may prefer another site or path than the first's. Spin is assumed to be absent. Energies have no zero-point or thermal term, unless they say so.", "cells": "The film is modelled by 5 periodic cells, with no surface, which were chosen from 12 for a low energy and a wide gap. Each was built from chosen groups, with no dangling bond, by Wooten, Winer and Weaire's bond switching on our own rough springs, at a chosen 1.9 g/cm³, so its chemistry is assumed, and a deposited film has more defects. The learned potential PET-MAD-S 1.6 then relaxed each, with or without a brief anneal, and kept whichever of 50 or more local disturbances lowered it, and r²SCAN+rVV10 relaxed it to zero stress. This case tried 5 of them, with their atoms relaxed again in VASP.", "check_against_measurements": "This case has no verdict of its own. r²SCAN+rVV10's medians, with zero-point energy, were compared with measurements by marks that were set beforehand. For He, Ne, H₂, O₂, Ar and N₂ in plain, melt-quenched amorphous SiO₂ they're 0.07 eV from silica glass's heats of solution on average, and five bind too strongly. That passes the mark of 0.1 eV, but is 64% of their mean size, so it shows little more than that they're small. SiO₂ of ordinary density that was built by bond switching does the same.", "known_errors": "These are in r²SCAN+rVV10, with percentages of the values' mean size. A case's cells scatter by 0.12 eV (33%) on average, as a standard deviation, so a median of five is itself rough. In cells of 22 films, nearly all of light elements, eight k-points, relaxing at the final settings, or single points in a second code (our DFT code) each moved the value by at most 0.006 eV (under 2%) on average, as did eight copies of the cell with one molecule, in the learned potential. A harder search from another seed found a site more than 0.05 eV lower in 1 of 30 cells, by 0.38 eV (57% of that one).", "film_alone": {"atoms_in_a_cell": {"Si": 36, "N": 22, "C": 28, "H": 54}, "density_g_per_cm3": 1.9, "median_gap_at_Γ_eV": {"r²SCAN+rVV10": 3.89, "rev-vdW-DF2": 3.31, "PBE0-D3(BJ)": 5.46, "r²SCAN": 3.99}}, "definitions": "A cell's energy of solution is that of moving one molecule or atom from the vacuum to the lowest site found in that cell, and is negative where it binds. The gas has to stay whole, with no new covalent bond, though it may bind to a metal's ion, and H₂O, NH₃, HF and H₂ to any cation. The potential relaxed it from dozens of starts in each cell, and r²SCAN+rVV10 from the lowest few of those. A real film also has rare sites that cells so small lack, which could hold the first of a gas more tightly. The gas's vibrations are harmonic, with the film held. One whose force constant is negative or under 0.05 eV/Å² is listed as soft, and is raised to that wherever it's used. The film's strain energy is that of its atoms as they stand, with the gas taken away, minus the relaxed film's. Two of the film's atoms count as bonded up to 0.33 Å beyond their covalent radii's sum, but not a metal to a metal, Si or Ge, nor two cations that only share an edge. A bond is listed as broken or made only if their distance also changes by more than 0.5 Å.", "cells_with_a_value": 5, "doubts": ["Some of these results are doubtful; see the notes after them."], "free_gas_in_r²SCAN+rVV10": {"bonds_Å": [1.168, 1.168], "wavenumbers_per_cm": [650, 650, 1350, 2420]}, "median_energy_of_solution_eV": {"r²SCAN+rVV10": -0.43, "rev-vdW-DF2": -0.41, "PBE0-D3(BJ)": -0.41, "r²SCAN": -0.18}, "methods_with_dispersion_agree": {"on_the_sign": true, "spread_eV": 0.02, "as_a_percent_of_r²SCAN+rVV10's": 5}, "r²SCAN+rVV10's_median_with_the_gas's_zero-point_energy_eV": -0.42, "by_cell": {"cell 1": {"energy_above_the_free_gas_eV": {"r²SCAN+rVV10": -0.43, "rev-vdW-DF2": -0.41, "PBE0-D3(BJ)": -0.41, "r²SCAN": -0.18}, "r²SCAN+rVV10": {"zero-point_energy_above_the_free_gas's_eV": 0.01, "gas's_wavenumbers_per_cm": ["soft", "soft", 50, 60, 60, 640, 640, 1350, 2400], "gas's_bonds_Å": [1.169, 1.17], "nearest_contacts_Å": "O···H 2.66, O···H 2.78, O···H 2.80, O···H 2.82, O···H 3.01, O···H 3.04", "gas's_Bader_charge": -0.03, "from_its_centre_to_the_untouched_film's_nearest_atom_Å": 2.84, "film's_largest_move_Å": "H 0.08", "film's_strain_energy_eV": 0.0, "film's_bonds_changed": "none", "gas's_atoms_from_its_centre_Å": "C 0.00 0.00 0.00; O -0.14 -0.58 -1.00; O 0.14 0.58 1.00", "film's_atoms_within_4_Å_of_that_centre": "H 1.12 2.55 -0.71; H -0.75 -2.85 0.26; H 3.02 -0.59 0.12; H -2.86 0.60 1.13; H 2.42 2.23 0.74; H 0.72 2.30 -2.41; H 2.33 0.42 -2.46; H -3.45 -0.16 -0.37; C 0.84 3.07 -1.63; H 2.56 0.63 2.43; H -2.57 -1.72 1.93; C -3.62 0.66 0.34; H -3.48 1.61 -0.19; H 2.97 -2.50 0.13; H -0.42 -3.37 1.89; C -0.99 -3.64 0.98; H -1.90 2.97 -1.76; H -0.05 -3.63 -1.54"}}, "cell 2": {"energy_above_the_free_gas_eV": {"r²SCAN+rVV10": -0.47, "rev-vdW-DF2": -0.42, "PBE0-D3(BJ)": -0.43, "r²SCAN": -0.18}, "r²SCAN+rVV10": {"zero-point_energy_above_the_free_gas's_eV": 0.02, "gas's_wavenumbers_per_cm": [40, 50, 70, 80, 100, 630, 640, 1350, 2400], "gas's_bonds_Å": [1.168, 1.17], "nearest_contacts_Å": "O···H 2.52, O···H 2.71, C···H 2.81, O···H 2.88, C···H 2.88, O···H 2.94", "gas's_Bader_charge": -0.04, "from_its_centre_to_the_untouched_film's_nearest_atom_Å": 2.77, "film's_largest_move_Å": "H 0.11", "film's_strain_energy_eV": 0.01, "film's_bonds_changed": "none", "gas's_atoms_from_its_centre_Å": "C 0.00 0.00 0.00; O 0.65 0.58 0.78; O -0.66 -0.57 -0.78", "film's_atoms_within_4_Å_of_that_centre": "H -2.31 1.58 0.04; H 2.16 -1.56 -1.11; H -1.04 2.72 -0.44; H -0.23 -2.09 2.07; H 2.59 0.05 -1.70; H -2.58 -1.48 1.33; H 3.25 -0.54 -0.16; C 2.98 -0.84 -1.18; C -2.01 2.64 0.05; H 1.78 -0.20 2.90; N 0.83 -3.44 0.15; H 0.47 -1.39 -3.30; H -1.91 2.95 1.10; H -3.55 -0.11 -0.97; H -2.15 -3.03 0.07; Si 0.77 -3.16 1.84; H -2.09 -2.67 -1.72; H -1.79 -0.19 3.54"}}, "cell 3": {"energy_above_the_free_gas_eV": {"r²SCAN+rVV10": -0.39, "rev-vdW-DF2": -0.28, "PBE0-D3(BJ)": -0.32, "r²SCAN": -0.06}, "r²SCAN+rVV10": {"zero-point_energy_above_the_free_gas's_eV": 0.03, "gas's_wavenumbers_per_cm": [60, 70, 100, 140, 160, 600, 620, 1350, 2400], "gas's_bonds_Å": [1.168, 1.17], "nearest_contacts_Å": "C···H 2.25, C···H 2.38, O···H 2.43, O···H 2.54, O···H 2.67, O···H 2.68", "gas's_Bader_charge": -0.06, "from_its_centre_to_the_untouched_film's_nearest_atom_Å": 2.13, "film's_largest_move_Å": "H 1.79", "film's_strain_energy_eV": 0.05, "film's_bonds_changed": "none", "gas's_atoms_from_its_centre_Å": "C 0.00 0.00 0.00; O -0.32 0.32 -1.08; O 0.32 -0.33 1.08", "film's_atoms_within_4_Å_of_that_centre": "H 1.36 1.79 0.17; H -1.78 -1.51 0.46; H -2.64 -0.69 -0.81; H 1.00 -2.78 -0.44; C -2.79 -1.20 0.15; N 2.57 -0.89 -1.45; H -1.15 -2.21 -1.97; C 1.56 2.71 0.71; N -2.57 1.65 1.08; H 1.66 1.29 -2.60; H 0.60 3.18 0.94; H -1.55 -0.55 3.15; Si -3.27 0.10 1.45; H 2.07 2.43 1.63; H -2.17 2.14 1.88; H 0.95 -0.59 3.41; Si 2.12 -2.59 -1.41; H -0.63 0.97 -3.64; Si 2.61 0.17 -2.85; Si 3.83 -0.53 -0.32"}}, "cell 4": {"energy_above_the_free_gas_eV": {"r²SCAN+rVV10": -0.37, "rev-vdW-DF2": -0.3, "PBE0-D3(BJ)": -0.31, "r²SCAN": -0.07}, "r²SCAN+rVV10": {"zero-point_energy_above_the_free_gas's_eV": 0.02, "gas's_wavenumbers_per_cm": [40, 50, 80, 100, 140, 630, 630, 1350, 2400], "gas's_bonds_Å": [1.168, 1.171], "nearest_contacts_Å": "O···H 2.57, O···H 2.63, O···H 2.65, C···H 2.65, C···H 2.68, O···H 2.75", "gas's_Bader_charge": -0.03, "from_its_centre_to_the_untouched_film's_nearest_atom_Å": 1.87, "film's_largest_move_Å": "H 0.95", "film's_strain_energy_eV": 0.09, "film's_bonds_changed": "none", "gas's_atoms_from_its_centre_Å": "C -0.01 0.00 0.00; O -0.64 0.87 0.46; O 0.64 -0.87 -0.46", "film's_atoms_within_4_Å_of_that_centre": "H 0.54 1.24 -2.28; H -0.85 -1.01 2.31; H 1.78 1.66 -1.10; H -2.30 -0.67 -1.38; H 0.06 -2.34 1.56; H -0.33 -0.48 -2.87; C 1.58 1.53 -2.17; H 2.43 -0.73 1.83; C -0.27 -1.92 2.51; H 1.97 2.62 0.85; H 3.10 1.27 0.67; H 3.45 -0.01 -0.68; H -2.45 2.39 -0.94; H -0.44 3.69 0.24; H 0.89 1.81 3.14; C 2.85 2.13 1.30; C 2.43 -0.47 2.90; H -2.38 -2.75 -1.47; C -0.67 -0.37 -3.91"}}, "cell 5": {"energy_above_the_free_gas_eV": {"r²SCAN+rVV10": -0.56, "rev-vdW-DF2": -0.52, "PBE0-D3(BJ)": -0.53, "r²SCAN": -0.27}, "r²SCAN+rVV10": {"zero-point_energy_above_the_free_gas's_eV": 0.02, "gas's_wavenumbers_per_cm": [50, 50, 60, 90, 120, 610, 620, 1350, 2400], "gas's_bonds_Å": [1.168, 1.17], "nearest_contacts_Å": "O···H 2.20, O···H 2.43, C···H 2.54, O···H 2.61, O···H 2.74, O···H 2.92", "gas's_Bader_charge": -0.04, "from_its_centre_to_the_untouched_film's_nearest_atom_Å": 2.51, "film's_largest_move_Å": "H 0.23", "film's_strain_energy_eV": 0.02, "film's_bonds_changed": "none", "gas's_atoms_from_its_centre_Å": "C -0.01 0.00 0.01; O 0.70 -0.24 0.90; O -0.70 0.24 -0.91", "film's_atoms_within_4_Å_of_that_centre": "H -1.06 -2.24 0.57; H 1.87 1.11 2.19; H -0.15 -1.78 2.59; H 1.64 -2.73 -0.67; N -1.66 1.83 2.14; H -3.11 1.10 -0.41; H 2.22 2.53 0.17; H -1.48 2.86 -0.99; H -0.84 -2.78 -2.18; H 1.32 -3.13 1.44; H -2.60 -1.63 2.18; H 1.29 0.45 -3.53; H 3.61 -0.43 1.07; Si -1.66 -3.46 -0.03; H -3.23 -1.89 -0.87; N -1.94 3.31 -0.20; H 2.08 2.45 -2.11; Si -1.31 3.35 1.38"}}}, "notes_on_the_results": {"doubts": ["The gas broke up or bonded to the film in 63 of the learned potential's 914 relaxations to a site. Those runs are left out. Many starts force it into tight places, so that share isn't a likelihood. Such a reaction could hold it more tightly, or carry it through in another form."]}, "run_times": ["r²SCAN+rVV10 relaxation and vibrations of the free gas, in VASP (3 atoms): 608 s on 16 vCPUs (Intel Xeon).", "single points in r²SCAN+rVV10, then rev-vdW-DF2, then r²SCAN, then PBE0-D3(BJ), in VASP, 16 runs (3 to 143 atoms): 222 to 1,558 s each on 16 vCPUs (AMD EPYC, Intel Xeon).", "r²SCAN+rVV10 relaxation of the film alone, in VASP, 7 runs (140 atoms): 214 to 327 s each on 16 vCPUs (AMD EPYC, Intel Xeon).", "the search for sites and paths with the learned potential PET-MAD-S 1.6, 5 runs (143 atoms): 2,094 to 6,707 s each on 16 vCPUs (AMD EPYC, Intel Xeon).", "r²SCAN+rVV10 relaxation of the gas at a site, in VASP, 19 runs (143 atoms): 198 to 1,752 s each on 16 vCPUs (AMD EPYC, Intel Xeon).", "r²SCAN+rVV10 search for the saddle at a top, in VASP, 20 runs (143 atoms): 322 to 1,446 s each on 16 vCPUs (AMD EPYC, Intel Xeon).", "r²SCAN+rVV10 relaxations from both sides of the highest top, in VASP, 6 runs (143 atoms): 754 to 2,068 s each on 16 vCPUs (AMD EPYC, Intel Xeon).", "single points in r²SCAN+rVV10, in VASP, 10 runs (140 atoms): 160 to 357 s each on 16 vCPUs (AMD EPYC, Intel Xeon).", "r²SCAN+rVV10 vibrations of the gas in the held film, in VASP, 10 runs (143 atoms): 685 to 1,220 s each on 16 vCPUs (AMD EPYC, Intel Xeon)."]}